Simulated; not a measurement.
{"formula": "ZnSiP2", "space_group": "I-42d", "property": "Bader charges", "method": {"name": "r²SCAN, with Bader's analysis of the density", "program": "our DFT code", "known_error": "In our tests on over 100 crystals, our DFT code's and VASP's mean charges of an element differed by 0.01 e in the median, and by about 0.3 e at most, in perchlorates, where our DFT code's match a calculation with all the electrons."}, "notes": ["A Bader charge is not an oxidation state: in a salt it's usually smaller, and in an alloy it also counts how the atoms share the space.", "Our own script averages the atoms' charges, and gives any maximum of the density on a bond between two like atoms of a non-metal or metalloid to those atoms.", "The remaining notes are on the crystal's structure and ground state.", "The gap in r²SCAN is typically 20 to 30% too narrow, by our tests."], "values": {"mean_charges_e": {"Zn": 0.67, "Si": 2.13, "P": -1.4}, "mean_basin_volumes_Å3": {"Zn": 14.2, "Si": 8.7, "P": 26.4}}, "structure": {"cell": {"a": 5.377, "c": 10.466}, "sites": [["Zn", "4a", 0, 0, 0], ["Si", "4b", 0, 0, 0.5], ["P", "8d", 0.2668, 0.25, 0.125]], "relaxed_in": "r²SCAN", "starting_structure": "a calculated one from the Open Quantum Materials Database"}, "ground_state": {"method": "r²SCAN", "program": "our DFT code", "energy_above_hull_meV_per_atom": 0, "magnetic_order": "none"}, "run_times": {"this_property": ["Our DFT code, r²SCAN single point with Bader charges (8 atoms, 245 k-points): 17 s on 4 vCPUs (Intel Xeon)."]}}